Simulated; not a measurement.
{"formula": "CsMo3Te3", "space_group": "P6_3/m", "property": "optical response and colour of a metal", "method": {"name": "r²SCAN+rVV10", "program": "dft", "known_error": "In our tests on 21 metals, its reflectance near 633 nm missed the measured one by 4 percentage points in the median, but by 19 to 28 in copper, TiN and AuAl₂, and in an earlier test by 38 in VN."}, "notes": ["The spectrum is that of independent particles, without local fields or spin–orbit coupling. The free electrons' damping isn't calculated, but taken as 0.1 eV. The transitions between bands are smeared by 0.1 eV, and their lifetimes, which would smooth peaks and dips, are left out.", "A reflectance is a flat surface's at normal incidence, and the colour is that of its mirror reflection in daylight. They and ε are means over polarisations. The film is free-standing and has that mean ε, and the sunlight is AM1.5G. The sphere is far smaller than the wavelength, and a value for a range is a mean over photon energy.", "The lowest plasmon is taken as the first energy at which ε₁ rises through zero with an ε₂ under 2, or under 5 if that zero is sharp. The strongest peak of energy loss can lie far higher."], "caution": "Some of these results are doubtful; see the notes after them.", "structure": {"cell": {"a": 10.143, "c": 4.589}, "sites": [["Cs", "2c", "1/3", "2/3", 0.25], ["Mo", "6h", 0.0226, 0.1603, 0.25], ["Te", "6h", 0.3428, 0.2941, 0.25]], "relaxed_in": "r²SCAN+rVV10", "starting_structure": "a calculated one from the Open Quantum Materials Database"}, "values": {"unscreened_plasma_energy_of_free_electrons_eV": 1.5, "least_unscreened_plasma_energy_over_polarisations_eV": 0.17, "polarisation_of_plasmon_and_onset": "along c", "lowest_plasmon_eV": 0.67, "interband_onset_eV": 1.41, "width_of_clear_window_above_plasmon_eV": 0.75, "reflectance_percent": {"450 nm": 41, "550 nm": 39, "633 nm": 36, "650 nm": 36}, "permittivity_at_633_nm": {"ε1": 13, "ε2": 6.5}, "interband_ε2": {"0.5 eV": 0.0, "0.75 eV": 0.18, "1 eV": 0.12, "1.25 eV": 1.9, "1.5 eV": 4.9, "2 eV": 6.5, "3 eV": 11, "5 eV": 9.5}, "colour_CIELAB": {"L*": 68, "a*": 0, "b*": -3, "C*": 3}, "sunlight_absorbed_by_an_opaque_piece_percent": 64, "daylight_through_a_10_nm_film_percent": 37, "width_of_hyperbolic_range_eV": 0.31, "absorption_of_a_small_sphere_in_water_um2_per_um3": {"400 to 700 nm": 6.8, "700 to 1350 nm": 1.5}, "mean_interband_ε2_from_800_to_2500_nm": 1.3}, "ground_state": {"method": "r²SCAN+rVV10", "program": "dft", "energy_above_hull_meV_per_atom": 0, "magnetic_order": "none"}, "notes_on_the_results": {"notes": ["The free electrons' plasma energy is 1.50 eV (0.2 across c and 2.6 along c). The plasmon is given for light polarised along c, where the crystal conducts best. With the transitions between bands, the lowest plasmon lies at 0.67 eV, where that polarisation's ε₁ rises through zero and ε₂, with the free electrons' part, is 2.2. With such a loss a zero counts only if its width is under a fifth of its energy, and this one's width is 0.09 eV, which depends on the assumed damping. By axis, the lowest plasmons are: none under 8 eV (a zero at 4.93 eV is too damped) across c and 0.67 eV along c.", "Up to 8 eV, the mean ε₂ of the transitions between bands has local peaks of 14 at 3.6 eV and 13 at 4.6 eV. For light polarised along c, the ε₂ of the transitions between bands first reaches 1 at 1.41 eV. It stays under 1 from the plasmon up to 1.41 eV, which is a clear window of 0.75 eV.", "At 633 nm, depending on the polarisation, it reflects 34% across c and 39% along c, a contrast of 5 points.", "Between 0.5 and 5 eV, a small sphere of it in water absorbs with its most prominent peak at 4.17 eV, where its cross-section for each volume is 39 μm² per μm³ and ε is 0.17 + 7.5i for the polarisation that absorbs most. By 5 eV that cross-section has risen further, to 50. The sphere's plasmon needs ε₁ near −3.5 and a small ε₂.", "From 0.3 eV, the lowest energy that is looked at, to 0.61 eV the crystal is hyperbolic: ε₁ is negative for one polarisation and positive for another, and in both larger in size than ε₂. The loss matters least at 0.39 eV, where ε is 12 + 0.04i across c and −27 + 11i along c. Its upper end is set by the negative ε₁, and just beyond it ε is −2.3 + 2.7i along c.", "Its free electrons move almost only along one direction. Such a metal often opens a gap by a Peierls distortion, which needs a larger cell or less symmetry than the relaxation allows.", "The remaining notes are on the crystal's structure and ground state.", "The ground state's bands, in r²SCAN+rVV10, touch or overlap only slightly, and that functional can close a real gap."]}, "run_times": {"this_property": ["r²SCAN+rVV10 single point with independent-particle optics (14 atoms, 128 k-points, 141 empty bands): 80 min on 16 vCPUs (AMD EPYC)."]}}